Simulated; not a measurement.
{"formula": "SrThP2S8", "space_group": "P4_2/mbc", "property": "Bader charges", "method": {"name": "r²SCAN+rVV10, with Bader's analysis of the density", "program": "our DFT code", "known_error": "In our tests on over 100 crystals, our DFT code's and VASP's mean charges of an element differed by 0.01 e in the median, and by about 0.3 e at most, in perchlorates, where our DFT code's match a calculation with all the electrons."}, "notes": ["Sites are numbered by element in the order of the structure's list, and are given only where an element's atoms differ by 0.05 e or more.", "A Bader charge is not an oxidation state: in a salt it's usually smaller, and in an alloy it also counts how the atoms share the space.", "Our own script averages the atoms' charges, and gives any maximum of the density on a bond between two like atoms of a non-metal or metalloid to those atoms.", "The values leave out spin–orbit coupling.", "The remaining notes are on the crystal's structure and ground state.", "The gap in r²SCAN+rVV10 is typically 20 to 30% too narrow, by our tests."], "structure": {"cell": {"a": 11.064, "c": 9.702}, "sites": [["Sr", "4d", 0, 0.5, 0.25], ["Th", "4b", 0, 0, 0.25], ["P", "8h", 0.0353, 0.2414, 0], ["S", "8h", 0.136, 0.0833, 0], ["S", "8h", 0.1369, 0.3911, 0], ["S", "16i", 0.0712, 0.7638, 0.1725]], "relaxed_in": "r²SCAN+rVV10", "starting_structure": "a calculated one from the Materials Project"}, "values": {"mean_charges_e": {"Sr": 1.59, "Th": 2.4, "P": 1.64, "S": -0.91}, "charges_of_unlike_sites_e": {"S1": -0.87, "S2": -0.95, "S3": -0.91}, "mean_basin_volumes_Å3": {"Sr": 19.1, "Th": 20.3, "P": 10.0, "S": 29.7}}, "ground_state": {"method": "r²SCAN+rVV10", "program": "our DFT code", "energy_above_hull_meV_per_atom": 0, "magnetic_order": "none"}, "run_times": {"this_property": ["Our DFT code, r²SCAN+rVV10 single point with Bader charges (48 atoms, 36 k-points): 39 s on 16 vCPUs (AMD EPYC)."]}}